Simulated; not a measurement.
{"material": "amorphous W₅₀B₄₀Si₁₀", "nominal_atomic_percent": {"B": 40.0, "Si": 10.0, "W": 50.0}, "how_its_cells_were_made": "The learned potential PET-MAD-S 1.6 cooled 6 melts of about 100 atoms (starting temperature 4400 to 4500 K) at 120 K/ps, with its pressure corrected to DFT's, to 45% of their starting temperature, and then to 300 K in a few ps. VASP, in r²SCAN at one k-point, without spin, then relaxed each glass's atoms and volume at 0 K. So fast a quench leaves more disorder than a real glass has, and the composition may really crystallise or unmix.", "cell": "Number 4 of 6. One cell's values scatter about the glass's.", "atoms_in_the_cell": {"B": 40, "Si": 10, "W": 50}, "structure": {"method": "A learned potential's quench, relaxed in r²SCAN by VASP.", "cubic_cell_side_angstrom": 10.558, "positions_angstrom": {"B": [[0.79, 8.73, 6.59], [6.53, 4.63, 9.29], [4.48, 2.54, 7.01], [3.83, 4.79, 3.04], [1.16, 8.63, 10.08], [10.21, 10.16, 1.42], [1.4, 5.32, 0.31], [0.74, 7.1, 0.78], [5.65, 8.45, 4.32], [3.02, 2.28, 10.53], [8.43, 10.25, 9.07], [4.58, 2.31, 0.87], [3.1, 9.25, 9.86], [7.55, 8.5, 9.36], [9.48, 3.03, 1.5], [4.02, 6.26, 2.11], [10.01, 8.13, 5.33], [8.46, 9.18, 5.23], [1.9, 6.05, 4.8], [5.6, 4.78, 0.17], [6.24, 5.2, 5.0], [4.11, 1.51, 3.98], [5.23, 5.96, 6.4], [8.53, 0.01, 1.93], [9.56, 3.33, 10.31], [4.96, 6.31, 0.57], [2.35, 5.5, 9.37], [5.47, 1.44, 7.88], [3.26, 7.8, 2.62], [10.36, 7.25, 2.15], [2.6, 10.43, 8.62], [9.17, 6.41, 7.61], [4.04, 9.59, 8.19], [3.23, 1.96, 6.0], [7.03, 8.82, 6.17], [3.02, 4.33, 8.19], [6.11, 1.72, 0.41], [8.67, 7.09, 9.13], [8.26, 1.9, 2.1], [8.39, 3.05, 7.2]], "Si": [[4.06, 9.59, 1.27], [3.12, 6.01, 6.62], [7.13, 2.83, 5.18], [0.3, 3.87, 3.16], [1.15, 1.61, 6.32], [0.91, 4.46, 8.17], [2.58, 3.29, 3.38], [6.4, 10.09, 2.92], [8.16, 6.88, 2.26], [1.8, 0.28, 4.0]], "W": [[2.9, 7.17, 0.25], [9.85, 2.74, 5.31], [5.4, 0.85, 5.65], [5.96, 2.13, 2.7], [9.31, 1.08, 0.09], [10.09, 6.09, 4.07], [7.36, 7.18, 4.63], [4.41, 0.53, 9.9], [9.51, 8.91, 3.26], [8.35, 3.88, 3.32], [8.09, 0.84, 4.07], [2.65, 10.23, 6.39], [1.7, 3.95, 5.77], [1.8, 5.94, 2.54], [5.96, 5.03, 2.58], [9.05, 8.63, 7.37], [7.15, 6.45, 0.04], [3.02, 1.27, 2.06], [6.24, 4.05, 7.13], [10.4, 10.4, 5.38], [1.69, 8.2, 4.51], [0.3, 6.66, 9.22], [1.44, 9.01, 1.89], [5.59, 7.84, 2.14], [4.61, 3.59, 4.87], [6.35, 9.99, 8.0], [4.3, 6.6, 4.36], [0.5, 6.51, 6.5], [1.47, 0.45, 0.01], [9.47, 8.53, 0.2], [8.38, 0.77, 6.75], [1.02, 3.04, 0.74], [6.87, 6.96, 7.69], [7.35, 1.93, 9.0], [7.44, 3.55, 0.66], [8.66, 4.68, 8.84], [6.85, 10.1, 0.36], [10.48, 1.3, 2.69], [9.81, 5.28, 1.03], [0.25, 10.27, 8.37], [3.94, 9.66, 3.83], [3.48, 4.38, 0.83], [4.53, 5.81, 8.8], [4.77, 8.37, 6.42], [10.23, 2.38, 8.39], [2.44, 2.14, 8.28], [5.19, 8.28, 9.72], [4.79, 3.13, 9.27], [2.39, 7.99, 8.12], [8.45, 5.04, 5.99]]}}, "density": {"method": "The volume that VASP's r²SCAN gave after the learned potential's quench.", "known_error": "Against 31 measured amorphous metals it was 3% high on average, and its root-mean-square error in a change was 9%.", "g_per_cm3": 14.0}, "resistivity": {"method": "Calculated by the Kubo–Greenwood formula, in r²SCAN without spin, by our plane-wave PAW DFT code, at 500 eV on a shifted 3×3×3 mesh. The formula's delta function is broadened to a half-width of 0.1 eV at 1/e of its height. The conductivity is averaged over the axes. The structure is VASP's relaxed one, with no thermal motion, so the temperature enters only by the Fermi function. Spin–orbit coupling, localisation beyond the cell, and a real sample's impurities, voids and surfaces are left out.", "known_error": "It narrowly missed our bar on 93 measured amorphous metals with under 40% of Mn, Fe and Co. It was about 10% low on average, and the root-mean-square error of the logarithm was 26% (32% among films), against 53% for one constant. By a split made afterwards, the 71 that are based on transition metals give 21% against 28%, with 83% of clearly different pairs in the right order, where our bar is 85%. All ten that measure over 300 µΩ cm came out at 0.4 to 0.7 of that. Only one of the 93 held nitrogen, and none was a boride or phosphide of an early transition metal.", "cautions": ["Some of these results are doubtful; see the notes after them."], "at_300_k_microohm_cm": 196.0, "at_other_broadenings_microohm_cm": {"0.05 eV": 251.0, "0.2 eV": 179.0, "0.4 eV": 168.0}, "notes_on_the_results": {"cautions": ["In this cell, the program found no broadening at which the conductivity is level at 300 K.", "Halving or doubling the broadening changes it by over a fifth, so it isn't converged.", "Among the checked alloys that were calculated at 100 to 200 µΩ cm, one constant did as well as this method (22%), so a small difference from another such alloy may not be real."]}}, "density_of_states": {"method": "Our sums over the same levels, in r²SCAN without spin, by our plane-wave PAW DFT code, each broadened by exp(−x²/s²) with s = 0.15 eV, and counting both spins.", "known_error": "It wasn't checked against measurements. A measured Sommerfeld coefficient is larger than the bare one, by the electrons' coupling to vibrations and spins.", "at_the_fermi_level_per_ev_and_atom": 0.36}, "run_times": ["r²SCAN ground state and Kubo–Greenwood sums in our DFT code (100 atoms): 88 s on 16 vCPUs (AMD EPYC)."]}